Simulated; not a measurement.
{"fragment": "CH3F", "formula": "CH3F", "face": "NiAl(100)", "about": "Part of a network of reactions for the thermal atomic layer deposition of NiAl on itself. The slab was cut from the crystal at rev-vdW-DF2's lattice (a = 2.881 Å), and is 8.6 Å thick, with its lowest 57% of atoms held and Al outermost. In rev-vdW-DF2 its surface energy is 26% above that of the lowest face that was tried, (110), at chemical potentials midway between those of the film's equilibria with its two neighbouring solids. In rev-vdW-DF2's tests of this slab with Cl, CO and an adatom, a finer k-mesh than the energies' moved an energy of adsorption by up to 0.02 eV (1.4%), a wider cell (where the site was the same) by 0.007 eV (0.4%), and more held layers by 0.03 eV (1.9%), where the percentages are of those energies' mean size.", "method": "Plane-wave PAW DFT. rev-vdW-DF2 made the structures and vibrations, from starts that learned potentials proposed, and r²SCAN+rVV10, optB88-vdW and RPBE are single points on those structures. optB88-vdW is close kin to rev-vdW-DF2, so their agreement shows little, and RPBE has no dispersion, so it binds large fragments too weakly. A star marks what is adsorbed. Each fragment is alone in its cell on a clean face, where a film that grows is crowded and rough. Energies are electronic, with no zero-point energy unless they say so. The slab is Al48Ni36, with its lowest 48 atoms held, in a cell of 1.00 nm² by 27.5 Å, with a dipole correction. Its k-mesh is 2×2 shifted for structures and 3×3 shifted for energies, which are extrapolated from a Gaussian smearing of 0.2 eV. Each energy had a search for lower electronic states. rev-vdW-DF2's also tested for a magnet, and the other methods have spin only where it found one. Free molecules and solids were relaxed in rev-vdW-DF2 too, in cells and meshes of their own, and each method has one cutoff for them and the slab. Atoms count as bonded within 1.22 times the sum of their covalent radii plus 0.1 Å, and hollows of different stacking aren't told apart. Wavenumbers are with the slab held still, so by the reduced mass the stretch of a bond to one of its atoms is too low, by up to about half where that atom is much the lighter.", "search": "The learned potential PET-MAD relaxed 40 starts, which were made by docking it at random sites. It then tried 16 changes to the lowest. Another learned potential relaxed 96 more starts. DFT relaxed 5 of the proposed structures.", "known_errors": ["Against 9 binding energies of H, O and small molecules on Ru, Rh and Ir, derived from measurements, the mean absolute error was 0.33 eV (29% of the mean size) in rev-vdW-DF2, 0.49 (43%) in r²SCAN+rVV10, 0.33 (29%) in optB88-vdW and 0.29 (25%) in RPBE. In rev-vdW-DF2, all of them were too strong. RPBE's error is mostly that of NH₃ and two alkanes, which it binds too weakly or not at all. In rev-vdW-DF2, 7 differences between them of over 0.2 eV (0.61 on average) were 25% off, and 100% had the right sign. So rev-vdW-DF2 missed our pass mark (0.2 eV and 25%, with differences under 50% off and 85% right in sign). Trends between faces are barely tested. No measured case had a halogen, a precursor or a large ligand, or was on Mo or a compound.", "A random 75 early fragments were searched again, about three times as hard and from another seed. In rev-vdW-DF2 that found a state over 0.1 eV lower (3% of a mean formation energy) in 6 of them, by at most 0.8 eV. The larger ones among them had had about 50 to 65 starts on PET-MAD, where later ones have 112."], "adsorption_energy_eV": {"reaction": "CH3F(g) → CH3F*", "rev-vdW-DF2": -0.4, "r²SCAN+rVV10": -0.52, "optB88-vdW": -0.44, "RPBE": -0.01, "range": "0.51 eV, 149% of their mean size (0.12 eV without RPBE)", "signs": "too near zero to tell"}, "formation_energy_eV": {"reaction": "CH4(g) + HF(g) → CH3F* + H2(g)", "rev-vdW-DF2": 0.71, "r²SCAN+rVV10": 0.68, "optB88-vdW": 0.63, "RPBE": 1.2, "range": "0.57 eV, 71% of their mean size (0.08 eV without RPBE)", "signs": "agree"}, "desorption": {"about": "Whole, by detailed balance with an ideal gas, assuming that every collision sticks with no barrier, on 15 sites a nm². It may react sooner. The adsorbate's atoms vibrate harmonically on a rigid slab, with imaginary modes and those under 50 cm⁻¹ raised to that, which understates the entropy of what is loosely bound.", "°C": [200, 300, 400], "rev-vdW-DF2_zero_point_change_on_adsorbing_eV": 0.03, "free_energy_of_adsorption_at_10_Pa_eV": {"rev-vdW-DF2": [0.66, 0.87, 1.07], "r²SCAN+rVV10": [0.54, 0.75, 0.95], "optB88-vdW": [0.62, 0.83, 1.03]}, "log10_rate_constant_per_s": {"rev-vdW-DF2": [11.2, 11.7, 12.1], "r²SCAN+rVV10": [9.9, 10.7, 11.2], "optB88-vdW": [10.7, 11.4, 11.8], "range": [1.3, 1.0, 0.9]}, "unbound_at_this_structure_or_too_weakly_bound_for_a_rate_in": ["RPBE"]}, "in_rev-vdW-DF2": {"bonded": "F to 1 Al", "bonds_to_the_slab_Å": {"F5–Al(s)": [2.06]}, "own_bonds_Å": {"C1–H2": 1.09, "C1–H3": 1.1, "C1–H4": 1.1, "C1–F5": 1.46}, "bader_charge_e": -0.13, "bader_charges_e": {"C1": 0.42, "H2": 0.07, "H3": 0.07, "H4": 0.06, "F5": -0.74}, "work_function_eV": {"clean": 4.22, "with_it": 3.42}, "largest_move_of_a_slab_atom_Å": 0.07, "wavenumbers_cm-1": "37 74 76 99 143 196 817 1123 1127 1396 1415 1418 2966 3074 3094", "structure_Å": "C1 0.00 0.00 3.07; H2 0.48 -0.25 4.02; H3 -0.89 -0.61 2.86; H4 -0.20 1.07 2.96; F5 0.99 -0.34 2.05; Al(s) 0.84 -0.29 0.00"}, "run_times": ["a search for a fragment's poses with the learned potential PET-MAD (89 atoms): 340 s on 16 vCPUs (AMD EPYC).", "relaxations with a learned potential, and not DFT (89 atoms): 15 s on one shared H100.", "rev-vdW-DF2 relaxation of a slab, 6 runs (84 to 89 atoms): 53 to 337 s each on 16 vCPUs (AMD EPYC, Intel Xeon).", "rev-vdW-DF2 single point on a slab, with a search for lower electronic states, 3 runs (84 to 89 atoms): 37 to 667 s each on 16 vCPUs (AMD EPYC, Intel Xeon).", "r²SCAN+rVV10 single point on a slab, with a search for lower electronic states, 2 runs (84 to 89 atoms): 127 to 130 s each on 16 vCPUs (AMD EPYC).", "optB88-vdW single point on a slab, with a search for lower electronic states, 2 runs (84 to 89 atoms): 64 to 73 s each on 16 vCPUs (AMD EPYC, Intel Xeon).", "RPBE single point on a slab, with a search for lower electronic states, 2 runs (84 to 89 atoms): 44 to 60 s each on 16 vCPUs (AMD EPYC, Intel Xeon).", "rev-vdW-DF2 force constants of an adsorbate by finite differences in the DFT code (89 atoms): 394 s on 16 vCPUs (AMD EPYC)."]}